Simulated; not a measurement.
{"formula": "V3Mn2Al", "space_group": "P4mm", "property": "electric field gradients and quadrupole couplings", "method": {"name": "r²SCAN", "program": "dft", "known_error": "In our tests on 74 crystals, none a known magnet or with a U, 83 quadrupole couplings lay typically 10% from the measured ones, but small ones can be far off, and in four salts with nearly degenerate d orbitals Fe's Mössbauer splittings were mostly 1.6 to 3 times too large."}, "notes": ["The gradients are for atoms at rest. Vzz is the tensor's principal value of largest size. A coupling is the size of eQVzz/h, for the isotope's tabulated quadrupole moment Q (Stone, IAEA, INDC(NDS)-0833, 2021). A site's number counts its element's sites in the structure's order.", "The gradients are those of the magnetic state, whose order, uneven filling of the orbitals or slight distortion can give a site a gradient or an asymmetry that the structure's symmetry forbids. Where it makes a site's atoms differ, the largest is given. An NQR line leaves out the hyperfine field of that order, which would split it.", "The remaining notes are on the crystal's structure and ground state.", "r²SCAN can give a metal moments that are too large, or that the real one lacks, and can choose the wrong order.", "r²SCAN's large moments on V made several metals' volumes over 5% too large in our tests."], "structure": {"cell": {"a": 3.009, "c": 8.941}, "sites": [["V", "1a", 0, 0, 0], ["V", "1a", 0, 0, 0.3219], ["V", "1b", 0.5, 0.5, 0.4929], ["Mn", "1a", 0, 0, 0.6462], ["Mn", "1b", 0.5, 0.5, 0.1555], ["Al", "1b", 0.5, 0.5, 0.8186]], "relaxed_in": "r²SCAN", "starting_structure": "a calculated one from the Open Quantum Materials Database"}, "values": {"sites": {"V1": {"Vzz_1e21_V_per_m2": 1.25, "asymmetry": 0.0, "isotope": "51V", "quadrupole_coupling_size_MHz": 1.57, "highest_NQR_line_MHz": 0.337}, "V2": {"Vzz_1e21_V_per_m2": 0.87, "asymmetry": 0.0, "isotope": "51V", "quadrupole_coupling_size_MHz": 1.1, "highest_NQR_line_MHz": 0.236}, "V3": {"Vzz_1e21_V_per_m2": 2.25, "asymmetry": 0.0, "isotope": "51V", "quadrupole_coupling_size_MHz": 2.83, "highest_NQR_line_MHz": 0.607}, "Mn1": {"Vzz_1e21_V_per_m2": -1.42, "asymmetry": 0.0, "isotope": "55Mn", "quadrupole_coupling_size_MHz": 11.3, "highest_NQR_line_MHz": 3.39}, "Mn2": {"Vzz_1e21_V_per_m2": -1.66, "asymmetry": 0.0, "isotope": "55Mn", "quadrupole_coupling_size_MHz": 13.2, "highest_NQR_line_MHz": 3.96}, "Al": {"Vzz_1e21_V_per_m2": -0.49, "asymmetry": 0.0, "Vzz_axis": "along c (towards a neighbouring V)", "isotope": "27Al", "quadrupole_coupling_size_MHz": 1.75, "highest_NQR_line_MHz": 0.524}}}, "ground_state": {"method": "r²SCAN", "program": "dft", "energy_above_hull_meV_per_atom": 82, "magnetic_order": "ferrimagnetic"}, "notes_on_the_results": {"notes": ["By Löwdin's projections, Al's p orbital along the axis of Vzz holds 0.98 electrons, and the two across it 0.87 each on average. These counts move charge from anions to cations, so they compare only between sites with like neighbours, and to about 0.03 electron. In our tests an imbalance of under 0.2 electron followed the gradient poorly.", "At V1, V2, V3, Mn1 and Mn2, a coarser mesh of k-points may change the gradient by up to a quarter, or by 0.04 × 10²¹ V/m² where it is small."]}, "run_times": {"this_property": ["r²SCAN single point with electric field gradients, 2 runs (6 atoms, spin-polarised): 45 s (2,250 k-points) and 58 s (4,704 k-points) on 16 vCPUs (AMD EPYC).", "r²SCAN single point (6 atoms, 1,024 k-points, spin-polarised): 90 s on 4 vCPUs (AMD EPYC).", "Together these used 33 vCPU-minutes."]}}